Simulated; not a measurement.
{"fragment": "AlH2Cl", "formula": "AlH2Cl", "face": "Ru(0001)", "about": "Part of a network of reactions for the thermal atomic layer deposition of Ru on itself. The slab was cut from the crystal at rev-vdW-DF2's lattice (a = 2.711, c = 4.276 Å), and is 6.4 Å thick, with its lowest 50% of atoms held. In rev-vdW-DF2's tests of this slab with Cl, CO and an adatom, a finer k-mesh than the energies' moved an energy of adsorption by up to 0.01 eV (0.5%), a wider cell (where the site was the same) by 0.01 eV (0.6%), and more held layers by 0.07 eV (3.3%), where the percentages are of those energies' mean size.", "method": "Plane-wave PAW DFT. rev-vdW-DF2 made the structures and vibrations, from starts that learned potentials proposed, and r²SCAN+rVV10, optB88-vdW and RPBE are single points on those structures. optB88-vdW is close kin to rev-vdW-DF2, so their agreement shows little, and RPBE has no dispersion, so it binds large fragments too weakly. A star marks what is adsorbed. Each fragment is alone in its cell on a clean face, where a film that grows is crowded and rough. Energies are electronic, with no zero-point energy unless they say so. The slab is Ru64, with its lowest 32 atoms held, in a cell of 1.02 nm² by 22.5 Å, with a dipole correction. Its k-mesh is 2×2 shifted for structures and 3×3 shifted for energies, which are extrapolated from a Gaussian smearing of 0.2 eV. Each energy had a search for lower electronic states. rev-vdW-DF2's also tested for a magnet, and the other methods have spin only where it found one. Free molecules and solids were relaxed in rev-vdW-DF2 too, in cells and meshes of their own, and each method has one cutoff for them and the slab. Atoms count as bonded within 1.22 times the sum of their covalent radii plus 0.1 Å, and hollows of different stacking aren't told apart. Wavenumbers are with the slab held still, so by the reduced mass the stretch of a bond to one of its atoms is too low, by up to about half where that atom is much the lighter.", "search": "The learned potential PET-MAD relaxed 40 starts, which were made by docking it at random sites. It then tried 16 changes to the lowest. Another learned potential relaxed 96 more starts. DFT relaxed 2 of the proposed structures.", "known_errors": ["Against 9 binding energies of H, O and small molecules on Ru, Rh and Ir, derived from measurements, the mean absolute error was 0.33 eV (29% of the mean size) in rev-vdW-DF2, 0.49 (43%) in r²SCAN+rVV10, 0.33 (29%) in optB88-vdW and 0.29 (25%) in RPBE. In rev-vdW-DF2, all of them were too strong. RPBE's error is mostly that of NH₃ and two alkanes, which it binds too weakly or not at all. In rev-vdW-DF2, 7 differences between them of over 0.2 eV (0.61 on average) were 25% off, and 100% had the right sign. So rev-vdW-DF2 missed our pass mark (0.2 eV and 25%, with differences under 50% off and 85% right in sign). Trends between faces are barely tested. No measured case had a halogen, a precursor or a large ligand, or was on Mo or a compound.", "In all 26 whole reactions that were checked against tabulated enthalpies (of metal halides, carbonyls and RuO₄), all four methods put the way from the gaseous precursor to the film too far uphill, by a mean 1.6 to 1.9 eV a molecule (47% to 57% of the mean size). Their spread doesn't show this error, and how it's shared among the steps is unknown.", "A random 75 early fragments were searched again, about three times as hard and from another seed. In rev-vdW-DF2 that found a state over 0.1 eV lower (3% of a mean formation energy) in 6 of them, by at most 0.8 eV. The larger ones among them had had about 50 to 65 starts on PET-MAD, where later ones have 112."], "first_starts_that_became_something_else_on_PET-MAD": {"AlHCl* + H*": 9, "AlH2* + Cl*": 4, "AlCl* + 2 H*": 4, "Al* + Cl* + 2 H*": 2, "others": 1}, "adsorption_energy_eV": {"reaction": "AlH2Cl(g) → AlH2Cl*", "rev-vdW-DF2": -3.59, "r²SCAN+rVV10": -4.09, "optB88-vdW": -3.44, "RPBE": -2.94, "range": "1.15 eV, 33% of their mean size (0.65 eV without RPBE)", "signs": "agree"}, "formation_energy_eV": {"reaction": "Al(solid) + HCl(g) + 0.5 H2(g) → AlH2Cl*", "rev-vdW-DF2": -3.77, "r²SCAN+rVV10": -4.19, "optB88-vdW": -3.83, "RPBE": -3.15, "range": "1.04 eV, 28% of their mean size (0.42 eV without RPBE)", "signs": "agree"}, "desorption": {"about": "Whole, by detailed balance with an ideal gas, assuming that every collision sticks with no barrier, on 15 sites a nm². It may react sooner. The adsorbate's atoms vibrate harmonically on a rigid slab, with imaginary modes and those under 50 cm⁻¹ raised to that, which understates the entropy of what is loosely bound.", "°C": [200, 300, 400], "rev-vdW-DF2_zero_point_change_on_adsorbing_eV": 0.04, "free_energy_of_adsorption_at_10_Pa_eV": {"rev-vdW-DF2": [-2.34, -2.09, -1.85], "r²SCAN+rVV10": [-2.84, -2.59, -2.34], "optB88-vdW": [-2.19, -1.94, -1.69], "RPBE": [-1.69, -1.44, -1.2]}, "log10_rate_constant_per_s": {"rev-vdW-DF2": [-20.9, -14.4, -9.9], "r²SCAN+rVV10": [-26.2, -18.8, -13.6], "optB88-vdW": [-19.3, -13.1, -8.8], "RPBE": [-14.0, -8.7, -5.0], "range": [12.2, 10.1, 8.6], "range_without_RPBE": [6.9, 5.7, 4.8]}}, "in_rev-vdW-DF2": {"bonded": "Al to 3 Ru; H to 1 Ru (×2)", "bonds_to_the_slab_Å": {"Al1–Ru(s)": [2.52, 2.52, 2.56], "H3–Ru(s)": [1.68], "H4–Ru(s)": [1.68]}, "own_bonds_Å": {"Al1–Cl2": 2.1, "Al1–H3": 1.92, "Al1–H4": 1.93}, "bader_charge_e": 0.5, "bader_charges_e": {"Al1": 2.05, "Cl2": -0.79, "H3": -0.38, "H4": -0.38}, "work_function_eV": {"clean": 5.3, "with_it": 5.63}, "d_band_centre_of_the_bonded_atoms_when_clean_eV": -1.46, "largest_move_of_a_slab_atom_Å": 0.08, "wavenumbers_cm-1": "49 56 151 192 202 352 363 559 723 744 1705 1712", "poses_and_their_eV_above_it_on_the_structures_mesh": [["Al to 3 Ru; H to 1 Ru (×2)", 0.0], ["Al to 3 Ru; H to 1 Ru (×2)", 0.04]], "structure_Å": "Al1 0.00 0.00 1.97; Cl2 -0.25 -0.15 4.06; H3 0.14 1.90 1.71; H4 1.72 -0.82 1.71; Ru(s) -1.42 -0.82 0.01; Ru(s) 1.41 -0.81 0.05; Ru(s) 0.00 1.63 0.05"}, "run_times": ["a search for a fragment's poses with the learned potential PET-MAD (68 atoms): 167 s on 16 vCPUs (AMD EPYC).", "relaxations with a learned potential, and not DFT (68 atoms): 21 s on one shared H100.", "rev-vdW-DF2 relaxation of a slab, 3 runs (64 to 68 atoms): 29 to 47 s each on 16 vCPUs (AMD EPYC).", "rev-vdW-DF2 single point on a slab, with a search for lower electronic states, 3 runs (64 to 68 atoms): 16 to 310 s each on 16 vCPUs (AMD EPYC).", "r²SCAN+rVV10 single point on a slab, with a search for lower electronic states, 2 runs (64 to 68 atoms): 113 to 130 s each on 16 vCPUs (AMD EPYC).", "optB88-vdW single point on a slab, with a search for lower electronic states, 2 runs (64 to 68 atoms): 32 to 44 s each on 16 vCPUs (AMD EPYC).", "RPBE single point on a slab, with a search for lower electronic states, 2 runs (64 to 68 atoms): 24 to 28 s each on 16 vCPUs (AMD EPYC).", "rev-vdW-DF2 force constants of an adsorbate by finite differences in the DFT code (68 atoms): 242 s on 16 vCPUs (AMD EPYC)."]}